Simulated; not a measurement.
{"formula": "AgCd2AlO4", "space_group": "I-42m", "property": "band gap", "method": {"name": "HSE06, without phonons or spin–orbit coupling, but for the values that name the coupling", "program": "dft", "known_error": "In our tests on 80 compounds of Cu or Ag, HSE06 missed the measured gap by 0.35 eV on average, and was usually too narrow."}, "notes": ["HSE06's band edges were sought on its k-mesh, at points where the ground state's bands lie at or near their edges, and where its own levels pointed to a narrower gap. So a place that symmetry doesn't fix is usually taken from those bands, and is only rough.", "Coordinates of k are in the reciprocal axes of the conventional cell."], "structure": {"cell": {"a": 5.115, "c": 8.757}, "sites": [["Ag", "2a", 0, 0, 0], ["Cd", "4d", 0, 0.5, 0.25], ["Al", "2b", 0, 0, 0.5], ["O", "8i", 0.2011, 0.2011, 0.3854]], "relaxed_in": "r²SCAN", "starting_structure": "a calculated one from the Alexandria database"}, "values": {"band_gap_eV": 1.36, "gap_type": "indirect", "valence_top_at": "near k = (0.57, 0, 0)", "conduction_bottom_at": "Γ", "least_direct_gap_eV": 1.78, "least_direct_gap_at": "Γ", "band_gap_with_spin_orbit_eV": 1.33}, "ground_state": {"method": "r²SCAN", "program": "dft", "energy_above_hull_meV_per_atom": 93, "band_gap_eV": 0.28, "magnetic_order": "none"}, "notes_on_the_results": {"notes": ["The gap with spin–orbit coupling is HSE06's, less the 0.03 eV that the coupling takes from the gap in r²SCAN on this structure."]}, "run_times": {"this_property": ["HSE06 single point with band energies (8 atoms, 147 k-points, bands at 2 k-points): 11 min on 16 vCPUs (AMD EPYC).", "r²SCAN+SOC single point with band energies (8 atoms, 128 k-points, with a search for the band edges): 60 s on 16 vCPUs (AMD EPYC).", "Together these used 3.3 vCPU-hours.", "Of these, the runs added for a study of the band edges with spin–orbit coupling used 16 vCPU-minutes."]}}